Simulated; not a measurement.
{"formula": "Pd3AgAu4", "space_group": "I4/mmm", "property": "relaxed structure and formation energy", "method": {"name": "r²SCAN", "program": "dft", "known_error": "On alloys and other crystals with few anions or none in our tests, it missed measured formation enthalpies by 0.05 eV per atom and volumes by 1.5% on average. Its competing phases and elements may have used any of our builds. Put on one zero, their energies agreed within 0.13 meV per atom in nine of ten, but about one magnetic run in fifty ended in another state."}, "notes": ["A learned potential took the relaxation's first steps, and DFT finished it. No distortion of lower symmetry was looked for, except any that an order of spins or orbitals brings, so the crystal may be unstable against one.", "The values with spin–orbit coupling rest on a further run, with no atom moved. All the others leave it out.", "The hull is built from a list of measured and predicted phases of these elements, in the same method. Most of those were relaxed by a learned potential and then loosely by DFT, which in a few left the potential's cell as it was.", "In our tests the cohesive energies of 22 transition metals missed by 0.4 eV per atom on average, and a compound carries its elements' errors in proportion.", "The states at the Fermi level are averaged over about 0.1 eV.", "A label such as Pd1 counts that element's sites, in the structure's order.", "The formation energy is relative to fcc Pd (ferromagnetic in r²SCAN, unlike the real metal; the moments lower that metal by about 10 meV per Pd atom), fcc Ag and fcc Au.", "Our list of phases has no other structure of this formula, so none was compared."], "structure": {"cell": {"a": 4.061, "c": 15.941}, "sites": [["Pd", "2a", 0, 0, 0], ["Pd", "4e", 0, 0, 0.2498], ["Ag", "2b", 0, 0, 0.5], ["Au", "8g", 0, 0.5, 0.1267]], "relaxed_in": "r²SCAN", "before_relaxation": {"source": "a calculated one from the Open Quantum Materials Database", "space_group": "I4/mmm", "cell": {"a": 4.096, "c": 16.078}, "sites": [["Pd", "2a", 0, 0, 0], ["Pd", "4e", 0, 0, 0.2499], ["Ag", "2b", 0, 0, 0.5], ["Au", "8g", 0, 0.5, 0.1267]]}}, "values": {"formation_energy_eV_per_atom": -0.118, "energy_above_hull_meV_per_atom": 4, "cohesive_energy_eV_per_atom": 3.73, "band_gap_eV": 0.0, "states_at_fermi_level_per_eV_per_atom": 0.34, "unenhanced_sommerfeld_coefficient_mJ_per_K2_per_mol_of_atoms": 0.79, "density_g_per_cm3": 15.35, "volume_Å3_per_atom": 16.43, "magnetic_order": "none", "formation_energy_with_spin_orbit_eV_per_atom": -0.124, "band_gap_with_spin_orbit_eV": 0.0, "states_at_fermi_level_with_spin_orbit_per_eV_per_atom": 0.35, "dimensions_of_bonding": 3, "is_polar": false, "nearest_neighbours_Å": {"Pd–Au": 2.82, "Ag–Au": 2.86}, "neighbours": {"Pd1": "8 Au at 2.86 Å and 4 Ag at 2.87 Å [cuboctahedron]", "Pd2": "8 Au (4 at 2.82 and 4 at 2.83 Å) and 4 Pd at 2.87 Å [cuboctahedron]", "Ag": "8 Au at 2.86 Å and 4 Pd at 2.87 Å [cuboctahedron]", "Au": "6 Pd (2 at 2.82, 2 at 2.83 and 2 at 2.86 Å), 2 Ag at 2.86 Å and 4 Au at 2.87 Å [cuboctahedron]"}, "lowest_mixture_of_other_formulas": [{"formula": "Pd2AgAu3", "space_group": "Fddd", "share_of_atoms": 0.75, "formation_energy_eV_per_atom": -0.126, "structure_is_from": "Alexandria"}, {"formula": "PdAu", "space_group": "I4_1/amd", "share_of_atoms": 0.25, "formation_energy_eV_per_atom": -0.111, "structure_is_from": "our own calculations"}], "energy_above_that_mixture_meV_per_atom": 4}, "notes_on_the_results": {"notes": ["The relaxed crystal is itself among the listed phases, one from OQMD.", "No lower state came from starting with parallel spins."]}, "run_times": {"relaxation_and_ground_state": ["The learned potential PET-MAD, first guess at the structure, which DFT may not use (8 atoms): 12 s on 4 vCPUs (AMD EPYC).", "r²SCAN single point, 5 runs (8 atoms): from 8 s (243 k-points, light settings) to 15 s (675 k-points) on 4 vCPUs (AMD EPYC), summing to 55 s.", "r²SCAN relaxation (8 atoms, 400 k-points, 6 steps): 22 s on 4 vCPUs (AMD EPYC).", "r²SCAN relaxation (8 atoms, 675 k-points, 6 steps): 10 s on 16 vCPUs (AMD EPYC).", "r²SCAN single point with band energies (8 atoms, 400 k-points, bands at 172 k-points): 26 s on 4 vCPUs (AMD EPYC).", "r²SCAN single point with density of states (8 atoms, 147 k-points, 1,176-point k-mesh for the density of states): 16 s on 4 vCPUs (AMD EPYC).", "r²SCAN+SOC single point with density of states (8 atoms, 147 k-points, 1,176-point k-mesh for the density of states): 24 s on 16 vCPUs (AMD EPYC).", "Together these used 18 vCPU-minutes."]}}